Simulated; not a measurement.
{"formula": "ZrSiS", "space_group": "P4/nmm", "property": "the optical frequencies, with the atoms that move in each", "method": {"name": "lattice dynamics at Γ, starting from the crystal as relaxed in SCAN", "program": "VASP 6.6.1", "run_in": "SCAN", "as_run": ["VASP calculated the vibrations at Γ from displacements in SCAN, for the relaxed crystal."], "in_general": "The harmonic frequencies at the zone centre of the primitive cell are calculated in the ground state's own method and magnetic order, for a metal or an insulator. They leave out the longitudinal shift, anharmonicity and the rest of the zone, so they can't show that a crystal is stable. Against 15 or more crystals' measurements, r²SCAN's and HSE06's highest frequency was typically 2 or 3% off, more if soft. Our DFT code gives the force constants, or VASP the forces on displaced atoms, from which our own scripts take them. The scripts impose the crystal's symmetry and the acoustic sum rule, and find the modes."}, "notes": ["VASP calculated the vibrations at Γ from displacements in SCAN, for the relaxed crystal."], "structure": {"origin_choice": 2, "cell": {"a": 3.548, "c": 8.131}, "sites": [["Zr", "2c", 0.25, 0.25, 0.2681], ["Si", "2a", 0.75, 0.25, 0], ["S", "2c", 0.25, 0.25, 0.623]], "relaxed_in": "SCAN", "starting_structure": "a measured one from the Crystallography Open Database"}, "values": {"lowest_optical_vibration_at_Γ_in_cm⁻¹": 132, "highest_vibration_at_Γ_without_the_longitudinal_shift_in_cm⁻¹": 346}, "notes_on_the_results": {"notes": ["Optical vibrations at Γ in cm⁻¹, each with the element that has the largest share of its kinetic energy: 132 (×2, 84% Zr), 196 (79% Zr), 196 (×2, 77% Si), 266 (79% S), 281 (×2, 62% S), 301 (79% S), 304 (×2, 55% Si), 315 (100% Si), 332 (×2, 44% Si), 346 (77% Si).", "Each element's frequency in cm⁻¹, if one of its atoms moved in every primitive cell, all in step, with the other atoms held, as a root mean square over sites and directions: Zr 187, Si 276 and S 266. That leaves out the forces between an atom and its own copies, the nearest 3.5 Å away, so an atom that moved alone could be far faster. The root mean square of all the frequencies at Γ, with the three acoustic ones as zero, is 246 cm⁻¹."]}, "run_times": {"this_calculation": ["VASP, SCAN forces in one displaced cell for Γ phonons, 12 runs (6 atoms, 800 k-points): 59 s to 3.5 min each on 16 vCPUs (AMD EPYC), summing to 25 min."]}}